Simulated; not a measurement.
{"formula": "Cs3ScU2Te6", "space_group": "C2/m", "property": "magnetic ground state among collinear orders", "method": {"name": "r²SCAN+rVV10", "program": "dft", "known_error": "On compounds of Ce, Yb and the actinides in our tests, it told rightly whether a magnet has a net moment or is an antiferromagnet in 29 of 41, and gave moments to 30 of 43 that have no magnetic order. Its competing phases and elements may have used any of our builds. Put on one zero, their energies agreed within 0.13 meV per atom in nine of ten, but about one magnetic run in fifty ended in another state."}, "notes": ["The moments are spins alone, and a site's is that within a sphere whose radius is about 0.4 of its atom's shortest bond.", "A label such as Te1 counts that element's sites, in the structure's order.", "The values with spin–orbit coupling rest on a further run, with no atom moved and the spins started along c. All the others leave it out. A small change in an actinide's spin doesn't show that the coupling matters little.", "A partly filled 5f shell has several states in r²SCAN, and a calculation can end in one that is up to 0.1 eV per atom above the lowest, with another gap and another ranking of the magnetic orders.", "The moments on uranium are the spins alone, without the orbital moment, which opposes the spin and is usually as large or larger. The real moments on uranium, and their order, may be quite different, or they may vanish.", "With spin–orbit coupling a gap in r²SCAN+rVV10 is usually too narrow, so it needn't be nearer the real one than the gap without."], "caution": "Some of these results are doubtful; see the notes after them.", "values": {"magnetic_order": "ferromagnetic", "kind_of_order_is_decided_in_this_method": false, "net_moment_μB_per_formula_unit": 6.0, "magnetisation_T": 0.15, "site_moments_μB": {"Sc": 0.06, "U": 2.81, "Te1": -0.03, "Te2": -0.03}, "with_spin_orbit": {"sizes_of_spin_moments_μB": {"U": 2.62}, "net_spin_moment_μB_per_formula_unit": 5.78}, "without_it_on_the_same_k_points": {"sizes_of_spin_moments_μB": {"U": 2.81}, "net_spin_moment_μB_per_formula_unit": 6.0}, "list_of_orders": [{"order": "spins opposed in none of the U–U pairs at 4.51 Å, half at 4.55 Å and none at 9.23 Å", "energy_meV_per_magnetic_atom": -38}, {"order": "spins opposed in none of the U–U pairs at 4.51 Å, half at 4.55 Å and all at 9.23 Å", "energy_meV_per_magnetic_atom": -38}, {"order": "spins opposed in all of the U–U pairs at 4.51 Å, half at 4.55 Å and none at 9.23 Å", "energy_meV_per_magnetic_atom": -36}, {"order": "spins opposed in all of the U–U pairs at 4.51 Å, half at 4.55 Å and all at 9.23 Å", "energy_meV_per_magnetic_atom": -36}, {"order": "parallel spins", "energy_meV_per_magnetic_atom": 0}]}, "structure": {"cell": {"a": 7.856, "b": 13.6, "c": 9.23, "beta": 106.5}, "sites": [["Cs", "2a", 0, 0, 0], ["Cs", "4g", 0, 0.3269, 0], ["Sc", "2d", 0, 0.5, 0.5], ["U", "4h", 0, 0.1659, 0.5], ["Te", "4i", 0.2494, 0, 0.6937], ["Te", "8j", 0.221, 0.3423, 0.6903]], "relaxed_in": "r²SCAN+rVV10", "starting_structure": "a calculated one from the Alexandria database"}, "ground_state": {"method": "r²SCAN+rVV10", "program": "dft", "energy_above_hull_meV_per_atom": 0}, "notes_on_the_results": {"notes": ["By their coarse meshes of k-points, the list's energies can be several meV off.", "The magnetic order is undecided, since the states that were compared may fill their orbitals differently. The values are for the one that ends lowest.", "This is the lowest state found from 13 collinear starts. The list's distances and energies, per U, are from rougher runs with fewer k-points, on the structure relaxed from parallel spins. With the two compared states relaxed and with the full k-points, the best other state lies 1.2 meV per U higher. The list leaves out further states, from −34 up.", "The rougher runs and the final ones disagree by far more than their k-points explain, so they probably reached different fillings of the orbitals. So the differences from parallel spins in the list aren't couplings of the spins, and the order is in doubt.", "In r²SCAN+rVV10, a gap as narrow as this crystal's is often half the real one, or less."]}}